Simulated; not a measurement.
{"material": "amorphous Si₆₆H₃₄ at 2.218 g/cm³", "family": "covalent amorphous films", "design": {"base": "Si", "second": "H", "second_percent": 34, "third": null, "third_percent": 0, "fourth": null, "fourth_percent": 0, "packing": 103}, "nominal_atomic_percent": {"H": 34.0, "Si": 66.0}, "method": "One cell of this glass, which learned potentials quenched from the melt and DFT then relaxed. One cell's values scatter about the glass's. Springs hindered gas molecules from forming while it was hot, and where there is Si they also hinder any O from bonding to C or H. The density is an input. So fast a quench leaves far more dangling bonds than a real film has, and the composition may really crystallise or unmix. VASP then calculated the cells in r²SCAN+rVV10 at one k-point, without spin. A cell counts as relaxed if no force is over 0.15 eV/Å. A learned potential proposes how the ions follow a strain or a field, and directions in which it slides are pinned. That can leave one cell's modulus a fifth too high. The moduli are Voigt's averages, an upper bound. Neighbours are counted within 0.4 Å of the sum of their covalent radii but not across four-membered rings, and their means are over the atoms other than hydrogen. The mean bond length averages each kind of bond's median, and leaves out bonds to hydrogen. The formation energy is from the elements' crystals and molecules, whose runs had their own cutoff and k-meshes, with no correction. The electrons' responses are plain r²SCAN's. The spectrum is of independent electrons on a finer mesh, with the empty bands raised by HSE06's shift. The index is at 633 nm, from ε∞ in a finite field, with that spectrum's dispersion. A defect's absorption can pull a cell's index below √ε∞.", "check_against_measurements": {"summary": "Against measurements on deposited films, at their measured densities, this method's mean error, and its root-mean-square error in a change, were: Young's modulus 15% high and 31% (9 cases, and 4 with no value); index 31% high and 76% (10 cases, and 7 with no value); dielectric constant κ 4% low and 23% (13 cases, and 1 with no value). Over amorphous materials of all sorts, they were 1% high and 2% for 50 bond lengths, and 1% high and 13% for 53 coordination numbers. The index did no better than predicting no change. No formation energy or thermal conductivity was compared.", "properties": {"Young's modulus": {"bar": "missed, with an error in a change of 31%, against a bar of 22% and 143% for predicting no change", "least_change_taken_as_resolved": "37%"}, "dielectric constant κ": {"bar": "missed, with an error in a change of 23%, against a bar of 15% and 40% for predicting no change", "least_change_taken_as_resolved": "27%"}, "mean bond length": {"bar": "missed, with an error in a change of 2.7% among films, against a bar of 2% and 22% for predicting no change", "least_change_taken_as_resolved": "4%"}, "mean coordination number": {"bar": "missed, with an error in a change of 13% (15% among films), against a bar of 10% and 69% for predicting no change", "least_change_taken_as_resolved": "17%"}}, "failed": {"refractive index": "an error in a change of 76%, against a bar of 3.5% and 18% for predicting no change"}}, "atoms_in_the_cell": {"H": 44, "Si": 85}, "density_g_per_cm3": 2.218, "youngs_modulus_gpa": 104.552, "mean_coordination": 3.988, "mean_bond_length_angstrom": 2.317, "formation_energy_ev_per_atom": 0.211, "pressure_gpa": 5.662, "static_dielectric_constant": 12.205, "refractive_index": 3.684, "bulk_modulus_gpa": 74.696, "shear_modulus_gpa": 41.269, "electronic_dielectric_constant": 10.525, "hse06_gap_between_levels_at_gamma_ev": 1.396, "failures": [], "structure_from_the_learned_potential": {"cubic_cell_side_angstrom": 12.21, "positions_angstrom": {"H": [[2.496, 9.344, 6.03], [0.089, 6.159, 3.65], [3.832, 9.553, 9.121], [9.087, 10.449, 1.221], [0.879, 0.587, 9.521], [6.232, 3.445, 8.156], [10.987, 8.923, 0.804], [6.231, 8.639, 3.398], [3.708, 7.151, 11.35], [6.866, 9.62, 1.711], [8.319, 7.15, 11.302], [2.989, 11.743, 5.995], [2.015, 1.848, 6.479], [5.633, 7.022, 2.018], [2.608, 11.245, 10.947], [6.894, 11.614, 7.7], [3.008, 7.328, 9.285], [3.893, 11.992, 1.147], [2.289, 11.125, 8.741], [10.762, 11.726, 10.217], [2.667, 1.996, 9.008], [5.14, 10.473, 4.622], [9.372, 0.083, 6.024], [9.158, 11.708, 10.595], [5.665, 1.332, 9.605], [3.533, 7.732, 1.689], [1.898, 6.682, 11.57], [0.714, 7.98, 9.684], [2.254, 1.097, 2.169], [0.172, 7.13, 1.399], [4.518, 6.041, 7.73], [0.22, 8.299, 3.42], [6.195, 0.58, 0.012], [3.951, 4.977, 10.512], [3.579, 0.33, 9.989], [2.162, 8.893, 10.841], [7.039, 0.277, 5.674], [0.302, 9.435, 5.862], [6.364, 2.26, 6.176], [7.099, 1.353, 8.003], [11.344, 1.849, 10.985], [6.073, 4.871, 6.257], [0.412, 9.364, 1.472], [7.718, 9.031, 0.154]], "Si": [[2.847, 10.209, 3.188], [8.288, 9.561, 2.102], [1.758, 1.875, 12.098], [5.139, 7.487, 11.528], [2.751, 9.967, 11.672], [9.904, 5.891, 0.621], [10.448, 8.278, 7.829], [0.481, 8.517, 8.313], [4.794, 3.052, 8.286], [5.076, 1.566, 6.461], [0.544, 2.074, 6.671], [0.404, 0.022, 0.561], [9.1, 1.038, 1.014], [1.419, 1.936, 9.832], [10.828, 2.604, 3.238], [4.969, 9.673, 0.067], [7.506, 5.832, 9.017], [8.297, 2.314, 10.426], [8.589, 8.619, 11.24], [1.392, 6.82, 6.934], [11.916, 12.164, 7.286], [7.69, 2.902, 1.444], [11.882, 10.978, 10.83], [8.5, 1.733, 8.241], [8.812, 9.93, 7.774], [5.182, 3.736, 3.786], [6.276, 10.949, 10.865], [12.102, 3.537, 4.945], [1.914, 3.642, 3.999], [11.11, 6.661, 10.977], [8.914, 2.45, 4.584], [1.034, 5.664, 10.918], [9.411, 7.486, 2.237], [11.765, 5.587, 6.055], [4.948, 0.027, 9.553], [10.99, 0.433, 2.246], [0.067, 10.856, 5.46], [8.58, 10.474, 4.206], [6.072, 7.179, 3.581], [10.871, 8.935, 11.532], [7.764, 0.392, 4.386], [7.411, 5.141, 6.847], [4.529, 1.58, 4.205], [4.694, 3.676, 10.537], [1.486, 10.376, 1.361], [0.848, 10.783, 8.78], [9.641, 12.091, 7.484], [9.797, 6.379, 9.06], [10.631, 4.592, 7.826], [6.093, 7.623, 9.396], [7.604, 9.217, 5.918], [10.969, 8.514, 3.645], [7.801, 4.939, 0.355], [8.96, 3.402, 6.739], [4.308, 4.381, 1.699], [3.561, 8.353, 6.336], [7.477, 3.865, 3.536], [5.443, 11.689, 7.374], [0.279, 3.428, 8.508], [8.221, 6.964, 5.678], [5.355, 9.858, 5.964], [8.07, 6.115, 3.558], [4.003, 8.168, 8.578], [5.958, 0.316, 2.958], [2.343, 1.404, 3.626], [1.654, 5.262, 8.654], [8.051, 0.143, 11.357], [7.406, 9.495, 9.516], [2.098, 11.647, 4.806], [10.941, 3.891, 1.211], [5.797, 5.936, 0.854], [4.623, 10.955, 1.96], [10.792, 10.815, 3.741], [3.987, 2.585, 0.239], [2.847, 7.93, 3.006], [0.873, 3.958, 0.352], [4.045, 6.859, 4.655], [3.591, 4.693, 5.205], [10.462, 7.44, 5.665], [3.638, 4.852, 7.525], [0.964, 6.706, 2.578], [5.853, 1.582, 1.055], [10.202, 2.455, 11.733], [6.973, 4.207, 10.556], [2.108, 4.808, 2.041]]}}, "structure_relaxed_by_dft": {"cubic_cell_side_angstrom": 12.21, "positions_angstrom": {"H": [[2.49, 9.393, 6.086], [0.019, 6.117, 3.559], [3.913, 9.587, 9.105], [9.153, 10.443, 1.239], [0.471, 0.653, 9.639], [6.29, 3.433, 8.193], [10.968, 8.904, 0.815], [6.197, 8.647, 3.388], [3.717, 7.102, 11.351], [6.897, 9.632, 1.683], [8.387, 7.135, 11.253], [3.0, 11.741, 5.997], [2.04, 1.863, 6.466], [5.525, 7.078, 1.951], [2.641, 11.252, 10.974], [6.958, 11.601, 7.713], [3.01, 7.38, 9.253], [3.889, 11.963, 1.111], [2.325, 11.148, 8.752], [10.769, 11.726, 10.166], [2.489, 1.693, 8.932], [5.196, 10.68, 4.633], [9.436, 0.127, 6.011], [9.189, 11.636, 10.72], [5.723, 1.338, 9.665], [3.49, 7.767, 1.678], [1.896, 6.703, 11.594], [0.693, 7.949, 9.652], [2.329, 1.083, 2.179], [0.204, 7.133, 1.329], [4.526, 6.068, 7.752], [0.246, 8.296, 3.474], [6.189, 0.576, 12.205], [3.959, 4.99, 10.501], [3.609, 0.337, 10.027], [2.169, 8.902, 10.821], [7.05, 0.318, 5.688], [0.32, 9.421, 5.877], [6.4, 2.299, 6.172], [7.095, 1.323, 8.015], [11.34, 1.814, 11.064], [6.042, 4.93, 6.263], [0.423, 9.337, 1.471], [7.769, 8.993, 0.154]], "Si": [[2.834, 10.206, 3.203], [8.318, 9.554, 2.096], [1.744, 1.845, 12.076], [5.142, 7.479, 11.533], [2.765, 9.958, 11.679], [9.927, 5.913, 0.603], [10.448, 8.27, 7.802], [0.497, 8.479, 8.267], [4.841, 3.062, 8.283], [5.124, 1.574, 6.48], [0.566, 2.08, 6.668], [0.398, 12.205, 0.562], [9.096, 1.039, 1.063], [1.295, 1.877, 9.814], [10.833, 2.604, 3.222], [4.988, 9.66, 0.073], [7.492, 5.817, 9.037], [8.307, 2.257, 10.435], [8.637, 8.609, 11.228], [1.399, 6.784, 6.858], [11.959, 12.166, 7.327], [7.667, 2.901, 1.488], [11.886, 10.973, 10.796], [8.492, 1.732, 8.232], [8.825, 9.937, 7.755], [5.149, 3.756, 3.823], [6.298, 10.93, 10.878], [12.076, 3.541, 4.95], [1.894, 3.651, 3.996], [11.138, 6.654, 10.947], [8.915, 2.442, 4.573], [1.073, 5.676, 10.887], [9.438, 7.477, 2.259], [11.722, 5.58, 6.056], [4.982, 0.042, 9.588], [10.997, 0.415, 2.264], [0.073, 10.849, 5.501], [8.557, 10.495, 4.206], [6.004, 7.172, 3.498], [10.91, 8.921, 11.538], [7.723, 0.402, 4.364], [7.389, 5.176, 6.846], [4.499, 1.59, 4.239], [4.673, 3.67, 10.529], [1.49, 10.356, 1.363], [0.899, 10.733, 8.771], [9.67, 12.106, 7.479], [9.786, 6.364, 9.053], [10.605, 4.577, 7.821], [6.096, 7.625, 9.394], [7.571, 9.244, 5.906], [10.994, 8.527, 3.654], [7.84, 4.912, 0.362], [8.921, 3.407, 6.725], [4.325, 4.376, 1.699], [3.596, 8.416, 6.303], [7.444, 3.874, 3.577], [5.5, 11.705, 7.412], [0.28, 3.453, 8.5], [8.181, 6.995, 5.657], [5.343, 9.949, 5.931], [8.017, 6.139, 3.535], [4.027, 8.198, 8.545], [5.91, 0.336, 2.95], [2.314, 1.412, 3.63], [1.676, 5.256, 8.631], [8.06, 0.109, 11.417], [7.435, 9.482, 9.514], [2.093, 11.651, 4.813], [10.965, 3.921, 1.207], [5.835, 5.922, 0.856], [4.612, 10.934, 1.961], [10.78, 10.827, 3.799], [3.96, 2.573, 0.231], [2.806, 7.924, 3.008], [0.898, 3.955, 0.317], [4.014, 6.868, 4.651], [3.545, 4.721, 5.236], [10.419, 7.428, 5.647], [3.672, 4.855, 7.559], [0.944, 6.682, 2.536], [5.838, 1.586, 1.027], [10.19, 2.454, 11.775], [6.971, 4.164, 10.572], [2.121, 4.804, 2.02]]}}, "run_times": ["melt and quenches on learned NEPs in LAMMPS, and an anneal on PET-MAD-S 1.6, 6 runs (129 to 130 atoms): 5,439 to 5,629 s each on 4 vCPUs (AMD EPYC).", "r²SCAN+rVV10 relaxation in VASP, 6 runs (129 to 130 atoms): 279 to 1,125 s each on 16 vCPUs (AMD EPYC, Intel Xeon).", "r²SCAN response to a field in VASP, with no result: 27 s on 16 vCPUs (Intel Xeon).", "r²SCAN+rVV10 elastic constants in VASP, 5 runs (129 to 130 atoms): 482 to 873 s each on 16 vCPUs (AMD EPYC, Intel Xeon).", "HSE06 levels in VASP, 4 runs (129 to 130 atoms): 53 to 93 s each on 16 vCPUs (AMD EPYC).", "r²SCAN optical spectrum in VASP, 4 runs (129 to 130 atoms): 209 to 343 s each on 16 vCPUs (AMD EPYC, Intel Xeon).", "r²SCAN response to a field in VASP, 3 runs (129 to 130 atoms): 547 to 696 s each on 16 vCPUs (AMD EPYC, Intel Xeon).", "r²SCAN+rVV10 force constants in VASP, 3 runs (129 to 130 atoms): 284 to 542 s each on 16 vCPUs (AMD EPYC, Intel Xeon).", "r²SCAN+rVV10 elastic constants in VASP, with no result: 602 s on 16 vCPUs (Intel Xeon)."]}